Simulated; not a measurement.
{"formula": "La2Ir4ZnGa3", "space_group": "P-4m2", "property": "electric field gradients and quadrupole couplings", "method": {"name": "r²SCAN", "program": "dft", "known_error": "These runs use's own PAW data, which differ from the ground state's."}, "notes": ["The gradients are for atoms at rest. Vzz is the tensor's principal value of largest size. A coupling is the size of eQVzz/h, for the isotope's tabulated quadrupole moment Q (Stone, IAEA, INDC(NDS)-0833, 2021). A site's number counts its element's sites in the structure's order.", "Spin–orbit coupling is left out, which can move the gradients at and beside Ir. In our tests it moved some heavy elements' by next to nothing, and Bi's in Bi₂Se₃ by over half."], "caution": "Some of these results are doubtful; see the notes after them.", "structure": {"cell": {"a": 4.292, "c": 10.227}, "sites": [["La", "2g", 0, 0.5, 0.2415], ["Ir", "1a", 0, 0, 0], ["Ir", "1b", 0.5, 0.5, 0], ["Ir", "2g", 0, 0.5, 0.6322], ["Zn", "1c", 0.5, 0.5, 0.5], ["Ga", "1d", 0, 0, 0.5], ["Ga", "2g", 0, 0.5, 0.8765]], "relaxed_in": "r²SCAN", "starting_structure": "a calculated one from the Alexandria database"}, "values": {"sites": {"La": {"Vzz_1e21_V_per_m2": -0.67, "asymmetry": 0.91, "isotope": "139La", "quadrupole_coupling_size_MHz": 3.32, "highest_NQR_line_MHz": 0.648}, "Ir1": {"Vzz_1e21_V_per_m2": 30.9, "asymmetry": 0.0, "Vzz_axis": "along c", "isotope": "191Ir", "quadrupole_coupling_size_MHz": 610, "highest_NQR_line_MHz": 305}, "Ir2": {"Vzz_1e21_V_per_m2": 30.8, "asymmetry": 0.0, "Vzz_axis": "along c", "isotope": "191Ir", "quadrupole_coupling_size_MHz": 608, "highest_NQR_line_MHz": 304}, "Ir3": {"Vzz_1e21_V_per_m2": -16.8, "asymmetry": 0.15, "Vzz_axis": "along c (towards a neighbouring Ga)", "isotope": "191Ir", "quadrupole_coupling_size_MHz": 332, "highest_NQR_line_MHz": 167}, "Zn": {"Vzz_1e21_V_per_m2": 0.43, "asymmetry": 0.0, "isotope": "67Zn", "quadrupole_coupling_size_MHz": 1.26, "highest_NQR_line_MHz": 0.379}, "Ga1": {"Vzz_1e21_V_per_m2": -0.92, "asymmetry": 0.0, "isotope": "69Ga", "quadrupole_coupling_size_MHz": 3.82, "highest_NQR_line_MHz": 1.91}, "Ga2": {"Vzz_1e21_V_per_m2": -3.29, "asymmetry": 0.02, "isotope": "69Ga", "quadrupole_coupling_size_MHz": 13.6, "highest_NQR_line_MHz": 6.79}}}, "ground_state": {"method": "r²SCAN", "program": "dft", "energy_above_hull_meV_per_atom": 3, "magnetic_order": "none"}, "notes_on_the_results": {"notes": ["By Löwdin's projections in the DFT code, Ir1's d orbitals hold 8.10 electrons, and dxy + dx²−y² − (dxz + dyz)/2 − dz² is −0.16, with z along the axis of Vzz; Ir2's d orbitals hold 8.10 electrons, and dxy + dx²−y² − (dxz + dyz)/2 − dz² is −0.17, with z along the axis of Vzz; Ir3's d orbitals hold 8.30 electrons, and dxy + dx²−y² − (dxz + dyz)/2 − dz² is +0.03, with z along the axis of Vzz. These counts move charge from anions to cations, so they compare only between sites with like neighbours, and to about 0.03 electron. A positive imbalance makes Vzz more positive, but uneven p orbitals, which aren't counted, often outweigh it.", "The gradient at Ir1, Ir2 and Ir3 is less sure than the known error says.", "At La, Zn, Ga1 and Ga2, a coarser mesh of k-points may change the gradient by up to a quarter, or by 0.04 × 10²¹ V/m² where it is small.", "Where the asymmetry is near 1, Vzz's sign and axis say little."]}, "run_times": {"this_property": ["r²SCAN single point with electric field gradients (10 atoms, 2,250 k-points): 3.7 min on 4 vCPUs (Intel Xeon).", "r²SCAN single point with electric field gradients on a coarser k-mesh as a check (10 atoms, 968 k-points): 94 s on 4 vCPUs (Intel Xeon).", "r²SCAN single point (10 atoms, 486 k-points): 46 s on 4 vCPUs (AMD EPYC).", "Together these used 24 vCPU-minutes."]}}